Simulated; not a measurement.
{"formula": "Tm5V2O12", "space_group": "C2/m", "property": "band gap", "method": {"name": "HSE06, without phonons or spin–orbit coupling", "program": "our DFT code", "known_error": "In our tests on seven magnetic oxides of Ti or V, HSE06's gap was 0.9 to 2.2 eV wider than the measured one."}, "notes": ["Whether the gap is direct is judged in the zone of the magnetic cell, which is twice as large as the crystal's primitive cell and folds its bands.", "Real 4f levels can lie within the gap, and absorb light below it.", "HSE06 can hold up moments and open a false gap in a compound that is really a metal, as many with one d electron or a mixed valence are.", "The remaining notes are on the crystal's structure and ground state.", "Tm is calculated as trivalent, with its 4f electrons held in the core, so their moment and levels are left out. Its PAW file is pslibrary's, regenerated with an added f projector that was set by agreement with VASP.", "Tm's empty 4f level may really lie below the conduction band, and narrow the gap.", "r²SCAN+U can choose the wrong magnetic order, or give one to a crystal that really has none.", "A U can give moments to a compound with one d electron that really has none, as it does the metal SrVO₃, and VO₂, whose ions really pair."], "values": {"band_gap_eV": 1.95, "gap_type": "indirect, but nearly direct", "least_direct_gap_eV": 1.97, "sizes_of_the_largest_moments_within_atomic_spheres_μB": {"V": 0.41}}, "structure": {"cell": {"a": 11.93, "b": 5.658, "c": 7.132, "beta": 107.51}, "sites": [["Tm", "2a", 0, 0, 0], ["Tm", "4i", 0.3054, 0, 0.1411], ["Tm", "4i", 0.3113, 0, 0.6713], ["V", "4h", 0, 0.2332, 0.5], ["O", "4i", 0.0004, 0, 0.6874], ["O", "4i", 0.4997, 0, 0.3174], ["O", "8j", 0.1533, 0.2506, 0.0755], ["O", "8j", 0.1606, 0.2591, 0.5801]], "relaxed_in": "r²SCAN+U (U = 1 eV on V)", "starting_structure": "a calculated one from the Alexandria database"}, "ground_state": {"method": "r²SCAN+U", "program": "our DFT code", "energy_above_hull_meV_per_atom": 7, "band_gap_eV": 1.17, "magnetic_order_without_4f_moments": "antiferromagnetic"}, "run_times": {"this_property": ["Our DFT code, HSE06 single point with band energies (38 atoms, 18 k-points, bands at 9 k-points, spin-polarised): 18 min on 16 vCPUs (AMD EPYC)."]}}